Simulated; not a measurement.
{"formula": "DyPtBi", "space_group": "F-43m", "property": "band gap", "method": {"name": "HSE06, without phonons or spin–orbit coupling", "program": "our DFT code", "known_error": "In our tests HSE06 closed several narrow gaps, of up to 0.3 eV, and an optical one of 0.75 eV. A zero can also be false where the real crystal has a lower symmetry."}, "notes": ["The remaining notes are on the crystal's structure and ground state.", "Dy is calculated as trivalent, with its 4f electrons held in the core, so their moment and levels are left out. Its PAW file is pslibrary's, regenerated with an added f projector that was set by agreement with VASP.", "The ground state's values with spin–orbit coupling are our DFT code's without it, plus the changes that VASP finds in r²SCAN, since our DFT code can't add it with our PAW files that hold 4f electrons in the core."], "caution": "Some of these results are doubtful; see the notes after them.", "structure": {"cell": {"a": 6.686}, "sites": [["Dy", "4a", 0, 0, 0], ["Pt", "4c", 0.25, 0.25, 0.25], ["Bi", "4b", 0.5, 0.5, 0.5]], "relaxed_in": "r²SCAN", "starting_structure": "a calculated one from the Materials Project"}, "values": {"band_gap_eV": 0.0}, "ground_state": {"method": "r²SCAN", "program": "our DFT code", "energy_above_hull_meV_per_atom": 0, "band_gap_eV": 0.0, "band_gap_with_spin_orbit_eV": 0.0, "magnetic_order_without_4f_moments": "none"}, "notes_on_the_results": {"notes": ["The bands touch, cross or nearly do, so any gap is under 0.05 eV.", "The band edges aren't followed once the gap has closed, so how far the bands overlap or have crossed is unknown.", "With spin–orbit coupling a gap may open where bands touch or cross.", "The remaining notes are on the crystal's structure and ground state.", "The ground state's bands, in r²SCAN, touch or overlap only slightly, and that functional can close a real gap."]}, "run_times": {"this_property": ["Our DFT code, HSE06 single point (3 atoms, 6×6×6 k-mesh): 11 s on 16 vCPUs (AMD EPYC)."]}}